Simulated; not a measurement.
{"formula": "TiNbMoIr", "space_group": "F-43m", "property": "orbital make-up of the electronic states", "method": {"name": "r²SCAN, with Löwdin's projections of the states", "program": "our DFT code", "known_error": "In our tests on 61 crystals, our DFT code and VASP agreed within 0.05 eV on a centre and 1 point on a share nine times in ten, but another choice of orbitals often changes a share by 10 to 60% of itself, and typically moves a centre by 0.1 eV, or by 0.3 for an early metal's d and 0.7 for a metal's p."}, "notes": ["Our DFT code projects the states on free atoms' orbitals, made orthogonal by Löwdin's method, and our own script averages over energy, so counts and shares are approximate.", "A shell's centre is the mean energy of the middle 80% of its filled states, over all its element's atoms, and its marks are the means around their 10% and 90% points. Its count includes its share of the bonds, so a formally empty shell has one too.", "Energies are from the Fermi level, and states are counted down to −12 eV, or −17 for Ti 3d, Nb 4d and Mo 4d. A shell may have gaps between its marks, so its centre is a mean and needn't be a level. Weight in a distant band can pull a mark far out, and the centre too.", "Densities of states are of both spins, and are converged to about 5%, except beside narrow peaks and in dips. Those at the Fermi level are averaged over about 0.1 eV, so beside a steep edge they take in its tail.", "The rest of the states lies in shells that aren't named, such as most elements' outer s, or in no orbital, as between the atoms. Most metals' empty p shells aren't projected on, so their neighbours' counts and shares take in part of that weight.", "These states are calculated without spin–orbit coupling, which would split Ir 5d."], "values": {"filled_shells": {"Ti 3d": {"electrons_per_atom": 2.8, "centre_eV": -2.49, "lower_mark_eV": -4.9, "upper_mark_eV": -1.0}, "Nb 4d": {"electrons_per_atom": 4.1, "centre_eV": -3.18, "lower_mark_eV": -5.3, "upper_mark_eV": -1.3}, "Mo 4d": {"electrons_per_atom": 5.5, "centre_eV": -2.28, "lower_mark_eV": -4.9, "upper_mark_eV": -0.9}, "Ir 5d": {"electrons_per_atom": 7.8, "centre_eV": -4.02, "lower_mark_eV": -5.1, "upper_mark_eV": -1.9}}, "states_at_the_fermi_level_per_eV_per_atom": 0.3, "mean_states_per_eV_per_atom_in_ranges_from_the_fermi_level": {"−1.5 to 0 eV": 0.66, "−0.3 to 0 eV": 0.19, "0 to 0.3 eV": 0.46, "0 to 1.5 eV": 1.14}, "shares_at_the_fermi_level_percent": {"Mo 4d": 23, "Nb 4d": 22, "Ti 3d": 20, "Ir 5d": 9, "the rest": 25}, "states_at_the_fermi_level_per_eV_per_atom_of_its_element": {"Ti 3d": 0.25, "Nb 4d": 0.27, "Mo 4d": 0.28, "Ir 5d": 0.11}}, "structure": {"cell": {"a": 6.31}, "sites": [["Ti", "4a", 0, 0, 0], ["Nb", "4b", 0.5, 0.5, 0.5], ["Mo", "4c", 0.25, 0.25, 0.25], ["Ir", "4d", 0.75, 0.75, 0.75]], "relaxed_in": "r²SCAN", "starting_structure": "a calculated one from the Open Quantum Materials Database"}, "ground_state": {"method": "r²SCAN", "program": "our DFT code", "energy_above_hull_meV_per_atom": 0, "magnetic_order": "none"}, "notes_on_the_results": {"notes": ["Within 1.5 eV of the Fermi level the density of states, per eV and atom and averaged over about 0.1 eV, is highest (2.00) at +1.10 eV. It stays above half of that from +0.58 to +1.48 eV. Within 1.5 eV of the Fermi level it is lowest (0.17) at −0.35 eV."]}, "run_times": {"this_property": ["Our DFT code, r²SCAN single point with density of states (4 atoms, 10×10×10 k-mesh, 18×18×18 k-mesh for the density of states): 21 s on 4 vCPUs (AMD EPYC)."]}}